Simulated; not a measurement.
{"material": "amorphous Sn₃₈Zn₃₇Ga₂₅ oxide", "family": "amorphous oxide semiconductors", "design": {"base": "Zn", "second": "Sn", "second_percent": 38, "third": "Ga", "third_percent": 25, "fourth": null, "fourth_percent": 0}, "nominal_atomic_percent": {"Ga": 9.98, "O": 60.08, "Sn": 15.17, "Zn": 14.77}, "method": "One cell of this glass, which learned potentials quenched from the melt and DFT then relaxed. One cell's values scatter about the glass's. Springs kept the hot anions from pairing. So fast a quench leaves more disorder than a real glass has, and the composition may really crystallise or unmix. VASP then calculated the cells in r²SCAN+rVV10 at one k-point, without spin. A cell counts as relaxed if no force is over 0.15 eV/Å. A learned potential proposes how the ions follow a strain or a field, and directions in which it slides are pinned. That can leave one cell's modulus a fifth too high. The moduli are Voigt's averages, an upper bound. Neighbours are counted within 1.32 times the cation's usual distance to its three nearest anions, and their means are over the cations. The mean bond length averages each kind of bond's median. The formation energy is from the elements' crystals and molecules, whose runs had their own cutoff and k-meshes, with no correction. The electrons' responses are plain r²SCAN's. The spectrum is of independent electrons on a finer mesh, with the empty bands raised by HSE06's shift. Tauc's line is fitted where α is 30,000 to 200,000 per cm, and no gap is given where it ends well below the cells' lowest transitions. The index is at 633 nm, from ε∞ in a finite field, with that spectrum's dispersion.", "check_against_measurements": {"summary": "Against measurements on dense films and bulk glasses of oxides and oxynitrides, this method's mean error, and its root-mean-square error in a change, were: density 1% low and 5% (45 cases); Young's modulus 18% low and 21% (29 cases); index 1% high and 3% (34 cases); dielectric constant κ 3% low and 37% (76 cases); Tauc gap 13% low and 23% (31 cases, and 1 with no value). Over amorphous materials of all sorts, they were 1% high and 2% for 50 bond lengths, and 1% high and 13% for 53 coordination numbers. No formation energy or thermal conductivity was compared.", "properties": {"density": {"bar": "met", "least_change_taken_as_resolved": "12%"}, "Young's modulus": {"bar": "missed, with an error in a change of 21% (23% among films), against a bar of 11% and 64% for predicting no change", "least_change_taken_as_resolved": "26%"}, "refractive index": {"bar": "missed, with an error in a change of 4.1% among films, against a bar of 3.5% and 19% for predicting no change", "least_change_taken_as_resolved": "7%"}, "dielectric constant κ": {"bar": "missed, with an error in a change of 37% (45% among films), against a bar of 15% and 90% for predicting no change", "least_change_taken_as_resolved": "57%"}, "mean bond length": {"bar": "missed, with an error in a change of 2.7% among films, against a bar of 2% and 22% for predicting no change", "least_change_taken_as_resolved": "4%"}, "mean coordination number": {"bar": "missed, with an error in a change of 13% (15% among films), against a bar of 10% and 69% for predicting no change", "least_change_taken_as_resolved": "17%"}}}, "atoms_in_the_cell": {"Ga": 10, "O": 60, "Sn": 15, "Zn": 15}, "density_g_per_cm3": 6.169, "youngs_modulus_gpa": 96.094, "mean_coordination": 5.15, "mean_bond_length_angstrom": 2.019, "formation_energy_ev_per_atom": -1.772, "bulk_modulus_gpa": 86.327, "shear_modulus_gpa": 36.552, "failures": [], "structure_from_the_learned_potential": {"cubic_cell_side_angstrom": 10.613, "positions_angstrom": {"Ga": [[2.277, 9.075, 6.692], [3.715, 6.472, 2.73], [7.343, 6.326, 7.917], [0.757, 0.971, 2.269], [3.572, 2.004, 3.064], [5.178, 10.565, 6.844], [6.814, 7.893, 5.003], [10.53, 1.516, 8.115], [9.142, 6.442, 2.595], [6.683, 3.205, 5.808]], "O": [[7.404, 2.068, 2.991], [3.003, 2.553, 4.709], [6.992, 0.508, 8.281], [3.069, 7.341, 7.201], [7.666, 7.449, 0.62], [0.697, 0.289, 3.999], [2.797, 5.82, 9.42], [9.876, 2.006, 1.979], [5.874, 4.07, 10.11], [5.626, 4.334, 4.814], [1.524, 1.53, 7.159], [10.003, 9.055, 10.61], [0.719, 5.696, 5.784], [5.212, 5.846, 1.862], [8.364, 3.449, 5.185], [9.904, 10.406, 8.089], [4.772, 3.047, 2.255], [7.617, 7.328, 3.313], [8.851, 0.333, 5.542], [2.255, 9.724, 8.432], [5.559, 6.516, 9.233], [3.786, 0.206, 2.865], [5.037, 7.384, 4.453], [10.392, 7.816, 3.28], [9.14, 2.7, 7.767], [10.241, 6.619, 0.931], [4.373, 1.448, 7.64], [8.818, 5.697, 6.891], [6.279, 6.677, 6.492], [5.314, 8.955, 0.87], [6.526, 9.51, 6.126], [6.014, 1.467, 5.543], [3.114, 8.207, 2.781], [5.03, 9.3, 8.499], [0.387, 3.219, 4.841], [8.683, 8.314, 5.679], [0.597, 4.123, 7.9], [10.047, 4.898, 3.156], [1.985, 2.336, 2.093], [7.58, 10.239, 0.565], [3.24, 2.939, 9.714], [3.846, 0.337, 10.444], [0.375, 4.274, 0.096], [3.624, 4.66, 7.058], [3.667, 9.931, 5.866], [2.727, 8.094, 0.059], [3.116, 5.657, 4.397], [0.679, 8.734, 5.933], [7.81, 4.903, 1.81], [6.415, 3.689, 7.553], [8.593, 2.779, 10.34], [8.215, 5.597, 9.484], [0.94, 1.329, 9.718], [0.265, 7.003, 8.467], [2.187, 5.475, 2.14], [1.367, 10.133, 1.327], [8.087, 8.075, 8.37], [8.634, 10.024, 3.041], [6.14, 9.597, 3.595], [6.154, 1.619, 10.468]], "Sn": [[8.237, 9.802, 7.216], [9.314, 7.384, 9.878], [10.01, 9.414, 4.472], [3.344, 9.593, 1.316], [4.62, 5.866, 5.696], [1.743, 5.74, 7.673], [1.328, 4.859, 3.9], [3.891, 7.709, 9.131], [7.151, 2.561, 9.0], [5.903, 10.313, 10.024], [7.159, 8.868, 1.982], [9.867, 4.117, 6.33], [2.798, 1.095, 8.827], [6.561, 5.759, 0.366], [7.264, 0.523, 4.249]], "Zn": [[3.847, 2.777, 6.346], [10.077, 7.22, 6.586], [0.654, 9.812, 9.522], [1.479, 5.891, 0.398], [9.48, 3.926, 1.261], [0.38, 8.476, 1.588], [8.098, 1.391, 1.193], [1.648, 2.905, 0.267], [6.183, 4.176, 2.888], [9.716, 4.166, 9.259], [1.426, 1.541, 5.251], [9.254, 2.852, 3.615], [4.345, 4.536, 8.969], [4.171, 9.26, 4.114], [4.672, 2.693, 0.441]]}}, "structure_relaxed_by_dft": {"cubic_cell_side_angstrom": 10.595, "positions_angstrom": {"Ga": [[2.276, 9.057, 6.687], [3.704, 6.464, 2.732], [7.315, 6.318, 7.914], [0.756, 0.972, 2.254], [3.562, 2.024, 3.06], [5.179, 10.56, 6.823], [6.805, 7.864, 4.999], [10.511, 1.528, 8.103], [9.146, 6.416, 2.604], [6.645, 3.216, 5.801]], "O": [[7.385, 2.077, 2.988], [2.958, 2.616, 4.69], [6.977, 0.503, 8.246], [3.08, 7.317, 7.169], [7.653, 7.443, 0.612], [0.712, 0.265, 3.979], [2.808, 5.801, 9.396], [9.85, 1.998, 1.977], [5.883, 4.062, 10.105], [5.591, 4.349, 4.807], [1.541, 1.53, 7.149], [9.969, 9.045, 0.012], [0.724, 5.65, 5.774], [5.212, 5.856, 1.86], [8.323, 3.474, 5.171], [9.897, 10.389, 8.077], [4.78, 3.054, 2.257], [7.605, 7.31, 3.313], [8.839, 0.344, 5.53], [2.26, 9.7, 8.433], [5.565, 6.503, 9.207], [3.757, 0.222, 2.855], [5.017, 7.387, 4.435], [10.382, 7.793, 3.288], [9.091, 2.681, 7.735], [10.23, 6.61, 0.94], [4.372, 1.456, 7.635], [8.791, 5.695, 6.876], [6.258, 6.669, 6.479], [5.301, 8.926, 0.859], [6.522, 9.496, 6.09], [5.986, 1.468, 5.529], [3.085, 8.203, 2.778], [5.03, 9.271, 8.472], [0.357, 3.16, 4.849], [8.674, 8.299, 5.671], [0.584, 4.085, 7.894], [10.052, 4.861, 3.163], [1.957, 2.382, 2.116], [7.561, 10.225, 0.561], [3.24, 2.937, 9.695], [3.844, 0.322, 10.42], [0.383, 4.284, 0.096], [3.602, 4.647, 7.048], [3.652, 9.94, 5.852], [2.723, 8.053, 0.066], [3.091, 5.665, 4.403], [0.678, 8.715, 5.923], [7.816, 4.899, 1.815], [6.388, 3.708, 7.551], [8.588, 2.767, 10.32], [8.21, 5.586, 9.476], [0.938, 1.338, 9.708], [0.277, 6.973, 8.454], [2.196, 5.43, 2.133], [1.368, 10.127, 1.287], [8.074, 8.068, 8.361], [8.62, 9.999, 3.03], [6.109, 9.614, 3.551], [6.13, 1.613, 10.426]], "Sn": [[8.232, 9.784, 7.2], [9.31, 7.369, 9.863], [9.994, 9.394, 4.462], [3.34, 9.57, 1.311], [4.587, 5.881, 5.698], [1.743, 5.697, 7.657], [1.362, 4.759, 3.892], [3.886, 7.686, 9.109], [7.15, 2.556, 8.974], [5.894, 10.288, 9.998], [7.147, 8.849, 1.976], [9.834, 4.109, 6.32], [2.798, 1.095, 8.82], [6.559, 5.748, 0.373], [7.249, 0.526, 4.238]], "Zn": [[3.811, 2.769, 6.341], [10.071, 7.198, 6.566], [0.653, 9.812, 9.537], [1.5, 5.905, 0.396], [9.486, 3.909, 1.27], [0.389, 8.463, 1.597], [8.081, 1.393, 1.187], [1.653, 2.921, 0.267], [6.205, 4.165, 2.896], [9.699, 4.175, 9.256], [1.428, 1.499, 5.246], [9.24, 2.842, 3.625], [4.365, 4.518, 8.943], [4.156, 9.256, 4.107], [4.669, 2.701, 0.444]]}}, "run_times": ["melt and quench on the learned potential PET-MAD-S 1.6 (with VASP's single points, to correct its pressure), 6 runs (98 to 103 atoms): 2,551 to 4,355 s each on 16 vCPUs (AMD EPYC, Intel Xeon).", "r²SCAN+rVV10 relaxation in VASP, 6 runs (98 to 103 atoms): 728 to 2,563 s each on 16 vCPUs (AMD EPYC, Intel Xeon).", "r²SCAN response to a field in VASP, 4 runs (98 to 100 atoms): 2,240 to 3,258 s each on 16 vCPUs (AMD EPYC).", "r²SCAN+rVV10 force constants in VASP, 4 runs (98 to 100 atoms): 1,547 to 2,155 s each on 16 vCPUs (AMD EPYC, Intel Xeon).", "r²SCAN+rVV10 elastic constants in VASP, 6 runs (98 to 103 atoms): 2,602 to 5,668 s each on 16 vCPUs (AMD EPYC, Intel Xeon).", "HSE06 levels in VASP, 4 runs (98 to 100 atoms): 282 to 464 s each on 16 vCPUs (AMD EPYC, Intel Xeon).", "r²SCAN optical spectrum in VASP, 4 runs (98 to 100 atoms): 1,266 to 2,193 s each on 16 vCPUs (AMD EPYC, Intel Xeon)."]}